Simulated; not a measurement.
{"formula": "Rb2LiPS4", "space_group": "P-1", "property": "electric field gradients and quadrupole couplings", "method": {"name": "r²SCAN+rVV10", "program": "dft", "known_error": "In our tests on 74 crystals, 83 quadrupole couplings of various elements lay typically 10% from the measured ones, and within 25% four times in five, though small ones can be far off."}, "notes": ["The gradients are for atoms at rest. Vzz is the tensor's principal value of largest size. A coupling is the size of eQVzz/h, for the isotope's tabulated quadrupole moment Q (Stone, IAEA, INDC(NDS)-0833, 2021). A site's number counts its element's sites in the structure's order.", "The remaining notes are on the crystal's structure and ground state.", "The gap in r²SCAN+rVV10 is typically 20 to 30% too narrow, by our tests."], "caution": "Some of these results are doubtful; see the notes after them.", "values": {"sites": {"Rb1": {"Vzz_1e21_V_per_m2": 5.39, "asymmetry": 0.37, "isotope": "87Rb", "quadrupole_coupling_size_MHz": 17.4, "highest_NQR_line_MHz": 8.9}, "Rb2": {"Vzz_1e21_V_per_m2": 4.45, "asymmetry": 0.41, "isotope": "87Rb", "quadrupole_coupling_size_MHz": 14.4, "highest_NQR_line_MHz": 7.39}, "Li": {"Vzz_1e21_V_per_m2": 0.074, "asymmetry": 0.53, "Vzz_axis": "at 77° to its shortest bond (to S)", "isotope": "7Li", "quadrupole_coupling_size_MHz": 0.072, "highest_NQR_line_MHz": 0.037}, "P": {"Vzz_1e21_V_per_m2": 0.89, "asymmetry": 0.92}, "S1": {"Vzz_1e21_V_per_m2": 19.0, "asymmetry": 0.09, "isotope": "33S", "quadrupole_coupling_size_MHz": 31.9, "highest_NQR_line_MHz": 16.0}, "S2": {"Vzz_1e21_V_per_m2": 19.5, "asymmetry": 0.05, "isotope": "33S", "quadrupole_coupling_size_MHz": 32.7, "highest_NQR_line_MHz": 16.4}, "S3": {"Vzz_1e21_V_per_m2": 18.6, "asymmetry": 0.05, "isotope": "33S", "quadrupole_coupling_size_MHz": 31.3, "highest_NQR_line_MHz": 15.6}, "S4": {"Vzz_1e21_V_per_m2": 19.1, "asymmetry": 0.03, "isotope": "33S", "quadrupole_coupling_size_MHz": 32.0, "highest_NQR_line_MHz": 16.0}}}, "structure": {"cell": {"a": 6.482, "b": 6.881, "c": 10.441, "alpha": 72.65, "beta": 74.22, "gamma": 69.58}, "sites": [["Rb", "2i", 0.2261, 0.2651, 0.0945], ["Rb", "2i", 0.2684, 0.0037, 0.6987], ["Li", "2i", 0.1547, 0.5691, 0.5586], ["P", "2i", 0.3596, 0.6418, 0.2666], ["S", "2i", 0.2369, 0.8649, 0.3831], ["S", "2i", 0.2454, 0.7652, 0.0874], ["S", "2i", 0.2552, 0.377, 0.3762], ["S", "2i", 0.2956, 0.4516, 0.7678]], "relaxed_in": "r²SCAN+rVV10", "starting_structure": "a guess, made by putting other elements into another crystal's structure, and relaxing or resizing it with learned potentials"}, "ground_state": {"method": "r²SCAN+rVV10", "program": "dft", "energy_above_hull_meV_per_atom": 14, "magnetic_order": "none"}, "notes_on_the_results": {"notes": ["Where the asymmetry is near 1, Vzz's sign and axis say little.", "The remaining notes are on the crystal's structure and ground state.", "The crystal lies 14 meV per atom above another structure of this formula, one from our own calculations in space group C2/c."]}, "run_times": {"this_property": ["r²SCAN+rVV10 single point with electric field gradients (16 atoms, 108 k-points): 11 s on 16 vCPUs (Intel Xeon)."]}}